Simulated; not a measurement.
{"step": "Si• + H₂O → Si–OH + H", "site": "a dangling bond on Si, backed by two Si and one O", "place": "0.7 Å into the Si from interface 2, Si(001) under SiO₂", "stack": "SiO₂ on Si(001) (model 3)", "series": ["a molecule that passivates one dangling bond and frees an H atom (at H111, a dangling bond on Si, backed by two Si and one O) in a stack of SiO₂ on Si(001) (model 3), by the molecule", "the step X• + H₂O → X–OH + H (X is the site's own atom), at the dangling bonds in a stack of SiO₂ on Si(001) (model 3)", "X• + H₂O → X–OH + H (X is the site's own atom), at the dangling bond that H111 leaves in a stack of SiO₂ on Si(001) (model 3), and in stacks of the same bonding, by the channel's share of Ge"], "model": "The clean cell has 208 atoms and is 10.9 × 10.9 Å in the plane. It repeats 18 Å of Si and 12 Å of amorphous SiO₂, with no vacuum. In the plane the Si has r²SCAN's lattice constant (a = 5.444 Å). The film is one small, fully bonded network of about 2.2 g/cm³, which stands in for the glass. The channel's atoms with one, two and three bonds to O number 2, 5 and 2 at interface 1, and 2, 5 and 0 at interface 2. The cell is one of 48 networks that were annealed by switching bonds under a model of springs, with six H atoms on chosen sorts of site. The learned potential PET-MAD relaxed the lowest, and r²SCAN chose among eight for a low energy, a clean gap, a small field in the channel and a usual density. The cell was aged until 47 anneals and pushes with PET-MAD proposed nothing that r²SCAN put 0.01 eV lower. r²SCAN then relaxed its atoms and its period. A real interface has many local structures, and this is only one. The disorder of so small a cell leaves a built-in field of about 0.5 V/nm in the film, in HSE06, which shifts its levels with depth.", "method": "Plane-wave PAW DFT in our DFT code, with waves that fade out about a cutoff of 510 eV and end at 561, the one k-point (¼, ¼, ¼) and 0.01 eV of Gaussian smearing. A model of springs sketched routes for this step, with its possible partners and the sides from which they meet. A learned potential followed those, and proposed 4 routes. The meta-GGA r²SCAN took a single point at each one's top, and relaxed the ends of each, with all atoms free in a fixed lattice. It ran a climbing-image nudged elastic band of five inner images on 2 of them, and the one with about the lowest top is given, with a preference for the named bonds and for low ends. That path's top came before one of its bonds broke, so it was run again for the part in which that breaks, which is the part given. The screened hybrid HSE06 then relaxed that route's ends and band again. The values in the double range-separated hybrid HISS and the long-range corrected hybrid LC-ωPBE are single points on HSE06's structures. The values in r²SCAN+rVV10 and the GGA RPBE are single points on r²SCAN's structures. The periodic images of each stage's fitted dipole are removed by this study's own model of layered dielectrics. Every functional's start, top and end were solved with a search for lower electronic states. This is one step at one site of one model, and another mechanism can be lower. The energies have no vibrations, tunnelling or temperature.", "known_errors": "Against 10 measured activation energies of H₂'s reaction with dangling bonds and of the H's loss, with zero-point terms, HSE06 was 0.35 eV off on average (16% of their size). That missed our marks, but beat predicting no change between like cases. The others' mean misses were: HISS 0.36 eV (17%), r²SCAN 0.39 eV (18%). At the Si and Ge of a channel, its barriers counted from H₂ in the gas were on average 0.33 eV too low (21%), and its energies to free an H atom 0.48 eV too high (18%). Some of the measured barriers count from H₂ dissolved in the oxide, which could move that first error by 0.1 eV (6%) either way. Those are all in Si, SiGe, SiC or SiO₂, and no other material's, passivant's or step's energy was checked. In 162 cases drawn at random, a wider search from another seed found a top over 0.1 eV lower in r²SCAN for 11, by up to 1.05 eV (65% of its barrier). In 124 cases, VASP's r²SCAN barrier on the same structures differed by 0.01 eV on average (0.9%). A site alone was relaxed once from the clean stack's structure, with no search for lower forms. ", "notes": ["In HSE06 and r²SCAN the step between the relaxed ends differs from its name, as Si1–O209 is bonded at both ends.", "In HSE06 and r²SCAN the H that is given off ends bonded to Si12, and not as a free atom.", "This is only the part of a route in which O209–H211 breaks, and its start is a well on that route. ", "In HSE06, HISS, r²SCAN, r²SCAN+rVV10 and RPBE the start has an electron in the stack's own bands, or on atoms further from the site. Its energy then may depend on this thin cell, so no barrier or reaction energy uses it.", "In LC-ωPBE the start has spin or a change of bonds elsewhere in the stack. Its energy then depends on this thin cell, so no barrier or reaction energy uses it."], "conventions": "The reaction energy is the end's less the start's. Each is this route's own local minimum, with the reactants or the products side by side, and their lowest form can lie well under it. Atoms keep their numbers in the clean stack, but for added ones and the site's own H, which follow those, and z runs across the layers. Each near atom is given in one periodic image, so a bond may cross the cell's edge. An IAO charge is an atom's charge in our DFT code's intrinsic atomic orbitals.", "bonds_in_HSE06": {"broken": ["Si12–Si20", "O187–H211", "O209–H211"], "formed": ["Si12–H211"]}, "paths": {"HSE06": {"distance_along_it_angstrom": [0.0, 0.87, 1.83, 2.6, 3.37, 4.14, 4.88], "uncorrected_energy_eV": [0.0, 0.32, 1.14, 0.53, 0.41, 0.3, 0.27], "lengths_angstrom": {"Si1–O209": [1.74, 1.78, 1.73, 1.63, 1.63, 1.63, 1.62], "Si12–Si20": [2.4, 2.41, 2.56, 2.58, 2.69, 2.84, 2.91], "Si12–H211": [3.47, 2.91, 1.94, 1.56, 1.55, 1.54, 1.53], "O187–H211": [1.35, 1.68, 2.41, 2.58, 2.78, 2.86, 2.85], "O209–H211": [1.04, 0.98, 1.27, 2.13, 2.54, 2.6, 2.6]}}, "r²SCAN": {"distance_along_it_angstrom": [0.0, 0.65, 1.41, 2.03, 3.0, 3.96, 4.97], "uncorrected_energy_eV": [0.0, 0.09, 0.47, 0.98, 0.27, 0.11, 0.06], "lengths_angstrom": {"Si1–O209": [1.75, 1.76, 1.81, 1.74, 1.63, 1.63, 1.63], "Si12–Si20": [2.41, 2.41, 2.43, 2.57, 2.63, 2.74, 2.85], "Si12–H211": [3.48, 3.22, 2.62, 1.95, 1.56, 1.56, 1.54], "O187–H211": [1.36, 1.44, 2.01, 2.42, 2.7, 2.83, 2.85], "O209–H211": [1.04, 1.02, 0.98, 1.27, 2.29, 2.64, 2.63]}}}, "hydrogen's_vibrations_in_r²SCAN": {"moving_atoms_with_all_others_held": ["H211"], "harmonic_modes_per_cm": {"start": [1116, 1297, 2193], "top": ["1297i", 772, 1019], "end": [570, 628, 1882]}, "zero_point_energy_to_add_eV": {"barrier": {"H": -0.174, "D": -0.123}, "reverse_barrier": {"H": -0.08, "D": -0.057}, "reaction_energy": {"H": -0.095, "D": -0.067}}}, "electrons_in_HSE06": {"gap of Si, eV": 1.13, "start": {"iao_charges": {"O209": -0.69, "H210": 0.4, "H211": 0.39, "Si1": 0.96}, "hirshfeld_spins": {"Si8": 0.03, "Si24": 0.03, "Si22": 0.03, "Si23": 0.03}}, "top": {"iao_charges": {"O209": -0.69, "H210": 0.38, "H211": 0.17, "Si1": 1.0}, "hirshfeld_spins": {"Si12": 0.14, "H211": 0.13, "Si20": 0.11, "O209": 0.1}, "localised orbitals over the valence edge of Si": [{"eV": 0.9, "spin": "up", "filling": 1.0, "largest_shares": {"H211": 0.17, "Si20": 0.12, "Si12": 0.09, "Si2": 0.07}}]}, "end": {"iao_charges": {"O209": -0.84, "H210": 0.38, "H211": -0.09, "Si1": 1.08}, "hirshfeld_spins": {"Si20": 0.35, "H211": 0.09, "Si12": 0.08}, "localised orbitals over the valence edge of Si": [{"eV": 0.7, "spin": "down", "filling": 0.0, "largest_shares": {"Si20": 0.29, "H211": 0.09, "Si12": 0.07}}]}}, "ends_in_HSE06": {"start": [{"atom": "O209", "bonds_angstrom": {"H210": 0.997, "H211": 1.037, "Si1": 1.745}, "bond_angles_degrees": [114.3, 115.0, 119.4]}, {"atom": "H210", "bonds_angstrom": {"O209": 0.997}}, {"atom": "H211", "bonds_angstrom": {"O209": 1.037, "O187": 1.354}, "bond_angles_degrees": [173.9]}, {"atom": "Si1", "bonds_angstrom": {"O154": 1.62, "O209": 1.745, "Si9": 2.314, "Si10": 2.332}, "bond_angles_degrees": [93.9, 97.7, 107.0, 113.9, 120.0, 123.6]}], "end": [{"atom": "O209", "bonds_angstrom": {"H210": 0.967, "Si1": 1.619}, "bond_angles_degrees": [115.7]}, {"atom": "H210", "bonds_angstrom": {"O209": 0.967}}, {"atom": "H211", "bonds_angstrom": {"Si12": 1.53}}, {"atom": "Si1", "bonds_angstrom": {"O209": 1.619, "O154": 1.633, "Si9": 2.34, "Si10": 2.363}, "bond_angles_degrees": [99.6, 105.8, 107.3, 108.4, 115.1, 120.9]}]}, "near_atoms_in_HSE06_angstrom": {"start": {"H211": [0.36, -1.01, -0.88], "O209": [-0.62, -1.32, -0.77], "H210": [-1.3, -0.6, -0.82], "Si12": [0.69, 1.65, 1.32], "Si2": [2.3, 0.38, 0.1], "O187": [1.68, -0.74, -1.05], "Si1": [-1.0, -2.58, 0.37], "O156": [-2.53, 0.45, -0.86], "Si17": [-0.65, 0.3, 2.79], "Si9": [-2.19, -1.18, 1.77], "O207": [-0.98, 0.77, -2.88], "Si139": [-2.04, 1.58, -1.95], "Si3": [-0.45, 3.35, 0.1], "O160": [-1.25, 2.77, -1.24], "Si133": [2.0, -1.1, -2.64], "O178": [0.57, -1.29, -3.35], "Si6": [-3.6, 0.0, 0.35], "O154": [-1.69, -3.62, -0.66], "Si142": [-0.6, -0.36, -3.97], "Si10": [0.72, -3.74, 1.44], "Si20": [2.08, 3.0, 2.74], "O202": [2.77, -2.49, -2.8], "O184": [-4.68, -1.05, -0.3], "O162": [-1.87, -1.25, -4.38], "O189": [-3.17, -2.76, -2.69], "Si129": [-2.53, -4.08, -1.98], "Si19": [-0.69, -5.08, 2.81]}, "top, those over 0.1 Å from the start": {"H211": [0.0, 0.0, 0.0], "O209": [-0.49, -1.0, -0.61], "Si12": [0.61, 1.45, 1.13], "Si2": [2.38, 0.27, 0.06], "O187": [1.99, -0.96, -0.98], "Si1": [-0.89, -2.42, 0.3], "O156": [-2.65, 0.5, -0.93], "O160": [-1.33, 2.82, -1.28], "O178": [0.51, -1.31, -3.23], "O154": [-1.53, -3.4, -0.81], "Si20": [2.03, 2.94, 2.66], "O202": [2.76, -2.55, -2.91], "Si129": [-2.45, -4.0, -2.01]}, "end, those over 0.1 Å from the start": {"H211": [-0.38, 0.62, 0.0], "O209": [-0.56, -1.71, -1.14], "H210": [0.23, -1.16, -1.05], "Si12": [0.47, 1.41, 1.0], "Si2": [2.35, 0.33, 0.01], "O187": [1.83, -0.8, -1.1], "Si1": [-0.97, -2.58, 0.17], "O156": [-2.78, 0.67, -0.96], "Si9": [-2.11, -1.15, 1.63], "O160": [-1.29, 2.86, -1.33], "Si133": [2.1, -1.11, -2.69], "O178": [0.7, -1.23, -3.47], "O154": [-1.89, -3.72, -0.54], "O202": [2.84, -2.53, -2.89]}}, "other_routes_in_r²SCAN": ["It came to the given one's energies again."], "run_times": ["r²SCAN relaxation in our DFT code (208 atoms): 37 s on 16 vCPUs (AMD EPYC).", "r²SCAN single point with a search for lower states in our DFT code, 2 runs (207 to 208 atoms): 67 to 126 s each on 16 vCPUs (AMD EPYC).", "sketches of the reaction's routes from a model of springs: 5 s on 2 vCPUs (AMD EPYC).", "searches for saddles and their ends with a learned potential, and not DFT (210 atoms): 22 s on one shared H100.", "r²SCAN single point in our DFT code, 4 runs (210 atoms): 42 to 84 s each on 16 vCPUs (AMD EPYC, Intel Xeon 6975P-C).", "r²SCAN relaxation of a reaction's end in our DFT code, 11 runs (207 to 210 atoms): 127 to 323 s each on 16 vCPUs (AMD EPYC, Intel Xeon).", "r²SCAN elastic band in our DFT code, 3 runs (210 atoms): 2,066 to 2,983 s each on 16 vCPUs (Intel Xeon, Intel Xeon 6975P-C).", "r²SCAN single point with a search for lower states in our DFT code, 3 runs (210 atoms): 11 to 12 s each on one H100.", "HSE06 relaxation in our DFT code (208 atoms): 17 s on one H200.", "HSE06 single point with a search for lower states in our DFT code, 2 runs (207 to 208 atoms): 24 to 27 s each on one H200.", "HSE06 relaxation of a reaction's end in our DFT code, 2 runs (210 atoms): 19 to 20 s each on one H100.", "HSE06 elastic band in our DFT code (210 atoms): 220 s on one H100.", "HSE06 single point with a search for lower states in our DFT code, 3 runs (210 atoms): 29 to 118 s each on one H100.", "HSE06 relaxation of a reaction's end in our DFT code (207 atoms): 18 s on one H200.", "HISS single point with a search for lower states in our DFT code, 3 runs (210 atoms): 40 to 169 s each on one H100.", "HISS single point with a search for lower states in our DFT code, 2 runs (207 to 208 atoms): 38 to 50 s each on one H200.", "RPBE single point with a search for lower states in our DFT code, 3 runs (210 atoms): 10 to 11 s each on one H100.", "RPBE single point with a search for lower states in our DFT code, 2 runs (207 to 208 atoms): 53 to 112 s each on 16 vCPUs (AMD EPYC, Intel Xeon).", "r²SCAN+rVV10 single point with a search for lower states in our DFT code, 3 runs (210 atoms): 11 to 17 s each on one H100.", "r²SCAN+rVV10 single point with a search for lower states in our DFT code, 2 runs (207 to 208 atoms): 80 to 152 s each on 16 vCPUs (AMD EPYC).", "LC-ωPBE single point with a search for lower states in our DFT code, 3 runs (210 atoms): 62 to 111 s each on one H100.", "LC-ωPBE single point with a search for lower states in our DFT code, 2 runs (207 to 208 atoms): 59 to 60 s each on one H200.", "r²SCAN displacements of hydrogen in our DFT code, 3 runs (210 atoms): 365 to 733 s each on 16 vCPUs (Intel Xeon)."]}